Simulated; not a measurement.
{"formula": "Ba2SeO5", "space_group": "I4mm", "property": "surface energy and band edges", "of": {"face": "(1 1 2)", "terminations": ["O, with O at 0.36 Å and Se at 1.24 Å beneath it as cut", "O, with 2 O at 1.16 Å beneath it as cut"]}, "method": {"name": "r²SCAN on a slab", "program": "dft"}, "notes": ["The cut parts a slightly buckled plane of atoms, and a face that ends in the whole plane can have very different values.", "The cut breaks 20.7 Ba–O (2.74 to 3.03 Å) bonds per nm², for the two new faces together.", "The slab's two sides differ, so its energy and stress are their means, and any pair of numbers is in the order of the terminations.", "The slab is bare and stoichiometric. A learned potential (PET-OMat) chose its cut.", "The remaining notes are on the crystal's structure and ground state.", "The gap in r²SCAN is typically 20 to 30% too narrow, by our tests."], "caution": "Some of these results are doubtful; see the notes after them.", "values": {"mean_surface_energy_J_per_m2": null, "ionisation_energy_eV": null, "electron_affinity_eV": null}, "structure": {"cell": {"a": 5.99, "c": 7.648}, "sites": [["Ba", "4b", 0, 0.5, 0], ["Se", "2a", 0, 0, 0.2294], ["O", "2a", 0, 0, 0.0107], ["O", "8c", 0.2044, 0.2044, 0.2781]], "relaxed_in": "r²SCAN", "starting_structure": "a calculated one from the Alexandria database", "slab": {"atoms": 48, "thickness_A": 17.0, "surface_cell": {"a": 5.71, "b": 8.47, "gamma": 90.0}}}, "ground_state": {"method": "r²SCAN", "program": "dft", "energy_above_hull_meV_per_atom": 28, "magnetic_order": "none"}, "notes_on_the_results": {"notes": ["As cut, the slab has an electric field inside, from a polar cut or from charge that passes between its sides, and it wasn't relaxed. Another termination of this face needn't have one. Such a field tilts a slab's levels, and makes its energy depend on its thickness. So its figures are unreliable, and none is given as a value."], "on_the_method": {"known_error": "None applies, since it gives no value."}}, "run_times": {"this_property": ["The learned potential PET-OMat, first guess at the structure, which DFT may not use (8 atoms): 7 s on 4 vCPUs (Intel Xeon).", "The learned potential PET-OMat, screening and relaxations of candidate slabs, 4 runs (at most 128 atoms): from 97 s (1 face) to 5.5 min (12 faces) on 16 vCPUs, summing to 11 min.", "r²SCAN single point, 11 runs (cell with vacuum): from 12 s (40 atoms, 12 k-points) to 62 s (56 atoms, 12 k-points) on 16 vCPUs, summing to 6.1 min.", "r²SCAN single point, 4 runs: from 11 s (8 atoms, 96 k-points) to 27 s (16 atoms, 54 k-points) on 4 vCPUs (Intel Xeon), summing to 75 s.", "r²SCAN relaxation in a fixed cell, 6 runs (6 k-points, cell with vacuum): from 14 s (40 atoms, 7 steps) to 2.4 min (96 atoms, 8 steps) on 16 vCPUs, summing to 8.3 min.", "r²SCAN single point with band energies, 3 runs (cell with vacuum): from 82 s (96 atoms, 6 k-points, bands at 17 k-points) to 3.1 min (56 atoms, 12 k-points, bands at 22 k-points) on 16 vCPUs, summing to 7.0 min.", "r²SCAN single point with band energies (8 atoms, 75 k-points, bands at 1 k-point): 9 s on 4 vCPUs (Intel Xeon).", "HSE06 single point with band energies (8 atoms, 75 k-points, bands at 2 k-points): 32 s on 16 vCPUs (Intel Xeon).", "HSE06 single point (64 atoms, 4 k-points, cell with vacuum): 2.5 min on 16 vCPUs (Intel Xeon).", "Together these used 9.5 vCPU-hours.", "These runs were for 5 cuts of its faces together."]}}